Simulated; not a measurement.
{"formula": "Mo3Te4", "space_group": "R-3", "property": "core-level binding energy in X-ray photoemission", "of": {"line": "Mo 3d5/2"}, "method": {"name": "HSE06 without the valence electrons' spin–orbit coupling, with a core electron lifted to the Fermi level on one atom in a supercell of 28 atoms, and the valence electrons relaxed (ΔSCF)", "program": "dft", "known_error": "In our tests without moments, this calculation in HSE06 put 15 measured lines of elements past Ti too low by 0.4 to 2.8 eV, so only differences between one element's crystals should be set against measurements."}, "notes": ["The energies are the calculation's own, with no measured line to set their scale. In the supercell, the DFT code's search for a lower state of the electrons was off. Satellites, vibrations and surfaces are left out."], "caution": "The crystal's structure or ground state is in some doubt; see the notes after the results.", "structure": {"cell": {"a": 10.367, "c": 11.922}, "sites": [["Mo", "18f", 0.0132, 0.155, 0.4049], ["Te", "6c", 0, 0, 0.2149], ["Te", "18f", 0.0091, 0.371, 0.2536]], "relaxed_in": "r²SCAN", "starting_structure": "a measured one from the Crystallography Open Database"}, "values": {"binding_energy_from_the_fermi_level_eV": 226.22, "counted_from": "the Fermi level"}, "ground_state": {"method": "r²SCAN", "program": "dft", "energy_above_hull_meV_per_atom": 0, "magnetic_order": "none"}, "notes_on_the_results": {"notes": ["The same calculation in plain r²SCAN gives 227.80 eV. Part of that difference is the core's own, and alike in all of the element's crystals.", "The remaining notes are on the crystal's structure and ground state.", "Its volume ends 6% larger than in the measured structure from which it began, which is beyond the usual error."]}, "run_times": {"this_property": ["HSE06 single point (14 atoms, 100 k-points): 5.4 min on 16 vCPUs (AMD EPYC).", "HSE06 ΔSCF core-level binding energy from a ground state and a spin-polarised core-hole run (28 atoms, 50 k-points): 59 min on 32 vCPUs (AMD EPYC).", "r²SCAN single point (14 atoms, 100 k-points): 20 s on 4 vCPUs (AMD EPYC).", "r²SCAN ΔSCF core-level binding energy from a ground state and a spin-polarised core-hole run (28 atoms, 50 k-points): 3.5 min on 16 vCPUs (AMD EPYC).", "Together these used 34 vCPU-hours."]}}